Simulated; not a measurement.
{"formula": "NdSeF", "space_group": "P4/nmm", "property": "surface energy and band edges", "of": {"face": "(1 0 1)", "termination": "Nd, with F at 0.76 Å beneath it as cut"}, "method": {"name": "r²SCAN on a slab, with HSE06 for the band edges that are marked so", "program": "our DFT code", "known_error": "In our tests on ten faces, ionisation energies were on average 0.4 eV off in HSE06 and 0.8 in r²SCAN, and up to 1.1 and 1.7 too low (MgO), and seven faces' affinities 0.3 and 0.4 eV off on average, and up to 0.9 and 1.2; the surface energy is untested."}, "notes": ["The cut breaks 18.1 Nd–Se (3.02 to 3.08 Å) and 6.0 Nd–F (2.55 Å) bonds per nm², for the two new faces together.", "The band edges leave out the 4f levels of Nd, which may really lie in the gap and set the ionisation energy or the affinity.", "The slab is bare and stoichiometric. A learned potential (PET-OMat) chose its cut and starting positions, from which r²SCAN relaxed it, with its middle held. A reconstruction may have been missed.", "The remaining notes are on the crystal's structure and ground state.", "Nd is calculated as trivalent, with its 4f electrons held in the core, so their moment and levels are left out. Its PAW file is pslibrary's, regenerated with an added f projector that was set by agreement with VASP.", "The gap in r²SCAN is typically 20 to 30% too narrow, by our tests."], "caution": "Some of these results are doubtful; see the notes after them.", "values": {"surface_energy_J_per_m2": 1.01, "ionisation_energy_eV": 4.91, "electron_affinity_eV": 3.55, "ionisation_energy_hse06_eV": 5.18, "electron_affinity_hse06_eV": 3.45, "gap_at_face_eV": 1.37, "tensile_surface_stress_averaged_over_directions_N_per_m": 0.9, "outer_atoms_move_out_from_slab_middle_A": {"Nd": -0.26}}, "structure": {"origin_choice": 2, "cell": {"a": 4.042, "c": 7.156}, "sites": [["Nd", "2c", 0.25, 0.25, 0.2168], ["Se", "2c", 0.25, 0.25, 0.6474], ["F", "2a", 0.75, 0.25, 0]], "relaxed_in": "r²SCAN", "starting_structure": "a calculated one from the Materials Project", "slab": {"atoms": 36, "thickness_A": 21.1, "surface_cell": {"a": 4.04, "b": 8.22, "gamma": 90.0}}}, "ground_state": {"method": "r²SCAN", "program": "our DFT code", "energy_above_hull_meV_per_atom": 0, "magnetic_order_without_4f_moments": "none"}, "notes_on_the_results": {"notes": ["Relaxing moves F atoms by up to 1.7 Å, so the values are of a face that has rearranged, and may no longer end as it was cut.", "Another cut of this face gives 0.93 J/m².", "The remaining notes are on the crystal's structure and ground state.", "Only estimates put some other structures of this formula higher, so one may still be lower. They rest partly on a stored DFT result in VASP's r²SCAN+rVV10, shifted by a fit to the scale of our DFT code's r²SCAN, and partly on a structure that a learned potential relaxed, and DFT didn't."]}, "run_times": {"this_property": ["The learned potential PET-OMat, first guess at the structure, which DFT may not use (6 atoms): 6 s on 4 vCPUs (AMD EPYC).", "The learned potential PET-OMat, screening and relaxations of candidate slabs, 3 runs (at most 128 atoms): from 40 s (1 face) to 2.0 min (12 faces) on 16 vCPUs (AMD EPYC), summing to 3.4 min.", "Our DFT code, r²SCAN relaxation in a fixed cell, 2 runs (16 k-points, cell with vacuum): 15 s (12 atoms, 4 steps) and 17 s (18 atoms, 2 steps) on 4 vCPUs (AMD EPYC).", "Our DFT code, r²SCAN relaxation in a fixed cell, 6 runs (cell with vacuum): from 13 s (24 atoms, 8 k-points, 5 steps) to 27 s (42 atoms, 9 k-points, 5 steps) on 16 vCPUs (AMD EPYC), summing to 2.1 min.", "Our DFT code, r²SCAN single point, 11 runs: from 5 s (6 atoms, 100 k-points) to 29 s (24 atoms, 15 k-points, cell with vacuum) on 4 vCPUs (AMD EPYC), summing to 2.9 min.", "Our DFT code, r²SCAN single point, 4 runs (cell with vacuum): from 16 s (30 atoms, 16 k-points) to 28 s (42 atoms, 16 k-points) on 16 vCPUs (AMD EPYC), summing to 78 s.", "Our DFT code, r²SCAN single point with band energies, 4 runs (cell with vacuum): from 11 s (18 atoms, 25 k-points, bands at 23 k-points) to 42 s (42 atoms, 16 k-points, bands at 26 k-points) on 16 vCPUs (AMD EPYC), summing to 2.0 min.", "Our DFT code, r²SCAN single point with band energies, 2 runs (6 atoms, bands at 1 k-point): 6 s (75 k-points) and 7 s (128 k-points) on 4 vCPUs (AMD EPYC).", "Our DFT code, HSE06 single point, 5 runs: from 22 s (6 atoms, 128 k-points) to 7.9 min (30 atoms, 9 k-points, cell with vacuum) on 16 vCPUs (AMD EPYC), summing to 16 min.", "Together these used 6.8 vCPU-hours.", "These runs were for 4 cuts of its faces together."]}}